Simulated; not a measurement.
{"formula": "TlAcOBr2", "space_group": "P4/nmm", "property": "band gap", "method": {"name": "HSE06, without phonons or spin–orbit coupling, but for the values that name the coupling", "program": "dft", "known_error": "In our tests on 150 semiconductors to which it gave 1 to 4 eV, HSE06 missed the measured gap by 0.3 eV on average, and was up to about 1 eV too narrow in ionic ones."}, "notes": ["HSE06's band edges were sought on its k-mesh, at points where the ground state's bands lie at or near their edges, and where its own levels pointed to a narrower gap. So a place that symmetry doesn't fix is usually taken from those bands, and is only rough.", "The change that spin–orbit coupling makes to the gap is from HSE06 made self-consistent with it.", "In our tests on five halides of Tl or Pb, HSE06's gap with the coupling was 0.4 to 1.0 eV narrower than the measured one.", "Coordinates of k are in the reciprocal axes of the conventional cell."], "values": {"band_gap_eV": 2.76, "gap_type": "indirect", "valence_top_at": "near k = (0.41, 0, 0)", "conduction_bottom_at": "Z", "least_direct_gap_eV": 2.94, "least_direct_gap_at": "Z", "band_gap_with_spin_orbit_eV": 2.73, "least_direct_gap_with_spin_orbit_eV": 2.91}, "structure": {"origin_choice": 2, "cell": {"a": 4.283, "c": 17.038}, "sites": [["Tl", "2c", 0.25, 0.25, 0.3819], ["Ac", "2c", 0.25, 0.25, 0.9268], ["O", "2a", 0.75, 0.25, 0], ["Br", "2c", 0.25, 0.25, 0.1648], ["Br", "2c", 0.25, 0.25, 0.5699]], "relaxed_in": "r²SCAN+rVV10", "starting_structure": "a calculated one from the Alexandria database"}, "ground_state": {"method": "r²SCAN+rVV10", "program": "dft", "energy_above_hull_meV_per_atom": 96, "band_gap_eV": 2.33, "band_gap_with_spin_orbit_eV": 2.31, "magnetic_order": "none"}, "run_times": {"this_property": ["HSE06 single point with band energies, 2 runs (10 atoms): 26 s (16 k-points, bands at 2 k-points) and 33 s (36 k-points, bands at 3 k-points) on 16 vCPUs (Intel Xeon).", "HSE06+SOC single point with band energies (10 atoms, 16 k-points, bands at 2 k-points): 5.3 min on 32 vCPUs (Intel Xeon).", "Together these used 3.1 vCPU-hours."]}}